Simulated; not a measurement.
{"formula": "MgSe2", "space_group": "Pa-3", "property": "elastic stiffness", "method": {"name": "r²SCAN, from the stresses under strains of about 1% with the atoms relaxed, at 0 K", "program": "dft", "known_error": "In our tests of r²SCAN on semiconductors and insulators without moments, the bulk modulus was typically 6% from the measured one (167 crystals), and the shear modulus 4%, mostly too high (57)."}, "notes": ["The constants are the independent ones, in Voigt's notation.", "The first three moduli are a polycrystal's, as Hill's means of Reuss's and Voigt's bounds, and they give the sound speeds and the Debye temperature. The hydrostatic bulk modulus is a single crystal's, in the limit of zero pressure. The minimum conductivity is Cahill's estimate of what vibrations alone would carry in the same solid fully disordered, at high temperature, and isn't the crystal's.", "An elastically stable crystal can still have unstable vibrations.", "The remaining notes are on the crystal's structure and ground state.", "The gap in r²SCAN is typically 20 to 30% too narrow, by our tests."], "structure": {"cell": {"a": 6.473}, "sites": [["Mg", "4a", 0, 0, 0], ["Se", "8c", 0.394, 0.394, 0.394]], "relaxed_in": "r²SCAN", "starting_structure": "a calculated one from the Materials Project"}, "values": {"bulk_modulus_GPa": 54.9, "shear_modulus_GPa": 33.6, "young_modulus_GPa": 83.7, "poisson_ratio": 0.25, "elastically_stable": true, "elastic_constants_GPa": {"C11": 98.9, "C12": 32.8, "C44": 34.0}, "density_g_per_cm3": 4.46, "hydrostatic_bulk_modulus_GPa": 54.9, "bulk_modulus_bounds_GPa": [54.9, 54.9], "shear_modulus_bounds_GPa": [33.6, 33.6], "universal_anisotropy_index": 0.0, "bulk_over_shear_modulus": 1.63, "young_moduli_along_x_y_z_GPa": [82.6, 82.6, 82.6], "linear_compressibilities_along_x_y_z_per_TPa": [6.08, 6.08, 6.08], "longitudinal_sound_speed_km_per_s": 4.73, "transverse_sound_speed_km_per_s": 2.74, "mean_sound_speed_km_per_s": 3.05, "debye_temperature_K": 321, "minimum_lattice_thermal_conductivity_W_per_m_K": 0.71}, "ground_state": {"method": "r²SCAN", "program": "dft", "energy_above_hull_meV_per_atom": 0, "magnetic_order": "none"}, "run_times": {"this_property": ["r²SCAN relaxation in a fixed cell for the elastic constants, 2 runs (12 atoms, 5×5×5 k-mesh, 3 steps): 15 to 30 s each on 16 vCPUs (AMD EPYC)."]}}